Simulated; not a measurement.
{"formula": "Th8Co3IrSe4", "space_group": "R-3m", "property": "relaxed structure and formation energy", "method": {"name": "r²SCAN+rVV10", "program": "our DFT code"}, "notes": ["A learned potential took the relaxation's first steps, and DFT finished it. No distortion of lower symmetry was looked for, except any that an order of spins or orbitals brings, so the crystal may be unstable against one.", "The values with spin–orbit coupling rest on a further run, with no atom moved. All the others leave it out. In our tests on ThN and ThTe, the coupling raised the formation energy by 0.01 eV per atom in our DFT code, but by 0.06 and 0.03 in VASP.", "The hull is built from a list of measured and predicted phases of these elements, in the same method. Most of those were relaxed by a learned potential and then loosely by DFT, which in a few left the potential's cell as it was.", "In our tests the cohesive energies of 22 transition metals missed by 0.4 eV per atom on average, and a compound carries its elements' errors in proportion.", "In our tests the cohesive energies of Th to Cm missed by up to 1 eV per atom.", "The states at the Fermi level are averaged over about 0.1 eV.", "A label such as Th1 counts that element's sites, in the structure's order.", "Our list of phases has no other structure of this formula, so none was compared.", "Thorium has no stable isotope, so this crystal is radioactive."], "structure": {"cell": {"a": 8.065, "c": 21.81}, "sites": [["Th", "6c", 0, 0, 0.2353], ["Th", "18h", 0.1631, 0.8369, 0.0964], ["Co", "9d", 0.5, 0, 0.5], ["Ir", "3b", 0, 0, 0.5], ["Se", "3a", 0, 0, 0], ["Se", "9e", 0.5, 0, 0]], "relaxed_in": "r²SCAN+rVV10", "before_relaxation": {"source": "a calculated one from the Alexandria database", "space_group": "R-3m", "cell": {"a": 8.1, "c": 21.921}, "sites": [["Th", "6c", 0, 0, 0.2358], ["Th", "18h", 0.1633, 0.8367, 0.096], ["Co", "9d", 0.5, 0, 0.5], ["Ir", "3b", 0, 0, 0.5], ["Se", "3a", 0, 0, 0], ["Se", "9e", 0.5, 0, 0]]}}, "values": {"formation_energy_eV_per_atom": -1.08, "energy_above_hull_meV_per_atom": 35, "cohesive_energy_eV_per_atom": 6.34, "band_gap_eV": 0.0, "states_at_fermi_level_per_eV_per_atom": 0.81, "unenhanced_sommerfeld_coefficient_mJ_per_K2_per_mol_of_atoms": 1.9, "density_g_per_cm3": 10.3, "volume_Å3_per_atom": 25.6, "magnetic_order": "none", "formation_energy_with_spin_orbit_eV_per_atom": -1.083, "band_gap_with_spin_orbit_eV": 0.0, "states_at_fermi_level_with_spin_orbit_per_eV_per_atom": 0.86, "dimensions_of_bonding": 3, "is_polar": false, "nearest_neighbours_Å": {"Th–Co": 2.77, "Th–Ir": 2.83, "Th–Se": 3.1}, "neighbours": {"Th1": "3 Co at 2.77 Å and 3 Se at 3.16 Å", "Th2": "2 Co at 2.77 Å, 1 Ir at 2.83 Å, 3 Se (1 at 3.10 and 2 at 3.16 Å) and 9 Th at 3.79 to 4.12 Å", "Co": "6 Th at 2.77 Å [octahedron, angles 86 to 94°]", "Ir": "6 Th at 2.83 Å [octahedron, angles 87 to 93°]", "Se1": "6 Th at 3.10 Å [SeTh₆ octahedron, angles 79 to 101°]", "Se2": "6 Th at 3.16 Å [SeTh₆ octahedron, angles 79 to 101°]"}, "lowest_mixture_of_other_formulas": [{"formula": "CoTh3Se2", "space_group": "C2/m", "share_of_atoms": 0.562, "formation_energy_eV_per_atom": -1.279, "structure_is_from": "Alexandria"}, {"formula": "Th2IrSe", "space_group": "R-3m", "share_of_atoms": 0.25, "formation_energy_eV_per_atom": -1.457, "structure_is_from": "Alexandria"}, {"formula": "ThCo", "space_group": "Cmcm", "share_of_atoms": 0.188, "formation_energy_eV_per_atom": -0.166, "structure_is_from": "the Materials Project"}], "energy_above_that_mixture_meV_per_atom": 35}, "notes_on_the_results": {"notes": ["Through its 3 Se, each Th shares edges with 3 Th, and corners with 9 Th (Th–Se–Th 79 to 180°). That count leaves out Co and Ir.", "The formation energy is relative to fcc Th, ferromagnetic fcc Co (lower in r²SCAN+rVV10 than its usual form), fcc Ir and trigonal Se.", "No lower state came from starting with parallel or opposed spins. The relaxation ended with a net 0.06 μB in its cell of 16 atoms, which counts as only a trace, so the final run had no spin."], "on_the_method": {"known_error": "On compounds with a large volume per atom in our tests, it missed measured formation enthalpies by 0.06 eV per atom and volumes by 1.7% on average. Its competing phases and elements may have used any of our builds. Put on one zero, their energies agreed within 0.13 meV per atom in nine of ten, but about one magnetic run in fifty ended in another state."}}, "run_times": {"relaxation_and_ground_state": ["The learned potential PET-OMat, first guess at the structure, which DFT may not use (16 atoms): 12 s on 4 vCPUs (AMD EPYC).", "Our DFT code, r²SCAN+rVV10 single point, 3 runs (16 atoms): from 26 s (98 k-points, light settings) to 49 s (3×3×3 k-mesh, spin-polarised) on 4 vCPUs (Intel Xeon), summing to 1.8 min.", "Our DFT code, r²SCAN+rVV10 single point, 9 runs: from 8 s (16 atoms, 108 k-points, spin-polarised, light settings) to 59 s (32 atoms, 49 k-points, spin-polarised, light settings) on 16 vCPUs, summing to 4.1 min.", "Our DFT code, r²SCAN+rVV10 relaxation, 2 runs (16 atoms, 100 k-points, spin-polarised, 5 steps): 32 to 34 s each on 16 vCPUs (AMD EPYC).", "Our DFT code, r²SCAN+rVV10 single point with band energies (16 atoms, 5×5×5 k-mesh, bands at 65 k-points): 26 s on 16 vCPUs (Intel Xeon).", "Our DFT code, r²SCAN+rVV10 single point with density of states (16 atoms, 4×4×4 k-mesh, 8×8×8 k-mesh for the density of states): 20 s on 16 vCPUs (AMD EPYC).", "Our DFT code, r²SCAN+rVV10+SOC single point with density of states (16 atoms, 4×4×4 k-mesh, 8×8×8 k-mesh for the density of states): 53 s on 16 vCPUs (AMD EPYC).", "Together these used 2.0 vCPU-hours."]}}